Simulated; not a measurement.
{"fragment": "Zn(C2H5)2", "formula": "ZnC4H10", "face": "Ru(0001)", "about": "Part of a network of reactions for the thermal atomic layer deposition of Ru on itself. The slab was cut from the crystal at rev-vdW-DF2's lattice (a = 2.711, c = 4.276 Å), and is 6.4 Å thick, with its lowest 50% of atoms held. In rev-vdW-DF2's tests of this slab with Cl, CO and an adatom, a finer k-mesh than the energies' moved an energy of adsorption by up to 0.01 eV (0.5%), a wider cell (where the site was the same) by 0.01 eV (0.6%), and more held layers by 0.07 eV (3.3%), where the percentages are of those energies' mean size.", "method": "Plane-wave PAW DFT. rev-vdW-DF2 made the structures and vibrations, from starts that learned potentials proposed, and r²SCAN+rVV10, optB88-vdW and RPBE are single points on those structures. optB88-vdW is close kin to rev-vdW-DF2, so their agreement shows little, and RPBE has no dispersion, so it binds large fragments too weakly. A star marks what is adsorbed. Each fragment is alone in its cell on a clean face, where a film that grows is crowded and rough. Energies are electronic, with no zero-point energy unless they say so. The slab is Ru64, with its lowest 32 atoms held, in a cell of 1.02 nm² by 25 Å, with a dipole correction. Its k-mesh is 2×2 shifted for structures and 3×3 shifted for energies, which are extrapolated from a Gaussian smearing of 0.2 eV. Each energy had a search for lower electronic states. rev-vdW-DF2's also tested for a magnet, and the other methods have spin only where it found one. Free molecules and solids were relaxed in rev-vdW-DF2 too, in cells and meshes of their own, and each method has one cutoff for them and the slab. Atoms count as bonded within 1.22 times the sum of their covalent radii plus 0.1 Å, and hollows of different stacking aren't told apart. Wavenumbers are with the slab held still, so by the reduced mass the stretch of a bond to one of its atoms is too low, by up to about half where that atom is much the lighter.", "search": "The learned potential PET-MAD relaxed 112 starts, which were made by bringing the free molecule down onto the face, and as that could put its centre on the slab, 72 more that were docked. It then tried 96 changes to the lowest. Another learned potential relaxed 144 more starts. DFT relaxed 1 of the proposed structures.", "known_errors": ["Against 9 binding energies of H, O and small molecules on Ru, Rh and Ir, derived from measurements, the mean absolute error was 0.33 eV (29% of the mean size) in rev-vdW-DF2, 0.49 (43%) in r²SCAN+rVV10, 0.33 (29%) in optB88-vdW and 0.29 (25%) in RPBE. In rev-vdW-DF2, all of them were too strong. RPBE's error is mostly that of NH₃ and two alkanes, which it binds too weakly or not at all. In rev-vdW-DF2, 7 differences between them of over 0.2 eV (0.61 on average) were 25% off, and 100% had the right sign. So rev-vdW-DF2 missed our pass mark (0.2 eV and 25%, with differences under 50% off and 85% right in sign). Trends between faces are barely tested. No measured case had a halogen, a precursor or a large ligand, or was on Mo or a compound.", "In all 26 whole reactions that were checked against tabulated enthalpies (of metal halides, carbonyls and RuO₄), all four methods put the way from the gaseous precursor to the film too far uphill, by a mean 1.6 to 1.9 eV a molecule (47% to 57% of the mean size). Their spread doesn't show this error, and how it's shared among the steps is unknown.", "A random 75 early fragments were searched again, about three times as hard and from another seed. In rev-vdW-DF2 that found a state over 0.1 eV lower (3% of a mean formation energy) in 6 of them, by at most 0.8 eV. The larger ones among them had had about 50 to 65 starts on PET-MAD, where later ones have 112."], "first_starts_that_became_something_else_on_PET-MAD": {"Zn(C2H5)* + C2H5*": 108}, "outcome": "No minimum was found in which it stays whole. In rev-vdW-DF2 the lowest of its starts relaxed to Zn(C2H5)* + C2H5*.", "run_times": ["a search for a fragment's poses with the learned potential PET-MAD (79 atoms): 1,328 s on 16 vCPUs (AMD EPYC).", "relaxations with a learned potential, and not DFT (79 atoms): 20 s on one shared H100.", "rev-vdW-DF2 relaxation of a slab, 2 runs (64 to 79 atoms): 29 to 400 s each on 16 vCPUs (AMD EPYC).", "rev-vdW-DF2 single point on a slab, with a search for lower electronic states, 2 runs (64 atoms): 18 to 319 s each on 16 vCPUs (AMD EPYC).", "r²SCAN+rVV10 single point on a slab, with a search for lower electronic states (64 atoms): 115 s on 16 vCPUs (AMD EPYC).", "optB88-vdW single point on a slab, with a search for lower electronic states (64 atoms): 35 s on 16 vCPUs (AMD EPYC).", "RPBE single point on a slab, with a search for lower electronic states (64 atoms): 31 s on 16 vCPUs (AMD EPYC)."]}